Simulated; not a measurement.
{"formula": "U2Pt2In", "space_group": "P4/mbm", "property": "Bader charges", "method": {"name": "r²SCAN, with Bader's analysis of the density", "program": "our DFT code", "known_error": "In our tests on over 100 crystals, our DFT code's and VASP's mean charges of an element differed by 0.01 e in the median, and by about 0.3 e at most, in perchlorates, where our DFT code's match a calculation with all the electrons."}, "notes": ["A Bader charge is not an oxidation state: in a salt it's usually smaller, and in an alloy it also counts how the atoms share the space.", "Our own script averages the atoms' charges, and gives any maximum of the density on a bond between two like atoms of a non-metal or metalloid to those atoms.", "Electrons between the atoms, as in an electride, count as an atom's unless the density has a maximum there.", "The values leave out spin–orbit coupling.", "The remaining notes are on the crystal's structure and ground state.", "A partly filled 5f shell has several states in r²SCAN, and a calculation can end in one that is up to 0.1 eV per atom above the lowest, with another gap and another ranking of the magnetic orders. In our tests, r²SCAN's volumes for metals with moments on uranium ran from 4% too small to 7% too large.", "DFT can miss strong correlation in the 5f bands of uranium, so the real states at the Fermi level may be quite different.", "r²SCAN can give a metal moments that are too large, or that the real one lacks, and can choose the wrong order."], "caution": "The crystal's structure or ground state is in some doubt; see the notes after the results.", "structure": {"cell": {"a": 7.784, "c": 3.733}, "sites": [["U", "4g", 0.1721, 0.6721, 0], ["Pt", "4h", 0.3689, 0.8689, 0.5], ["In", "2b", 0, 0, 0.5]], "relaxed_in": "r²SCAN", "starting_structure": "a calculated one from the Materials Project"}, "values": {"mean_charges_e": {"U": 1.58, "Pt": -1.5, "In": -0.15}, "mean_basin_volumes_Å3": {"U": 20.6, "Pt": 24.0, "In": 23.9}}, "ground_state": {"method": "r²SCAN", "program": "our DFT code", "energy_above_hull_meV_per_atom": 0, "magnetic_order": "antiferromagnetic"}, "notes_on_the_results": {"notes": ["The remaining notes are on the crystal's structure and ground state.", "The ground state's moments on uranium are the spins alone, without the orbital moments that spin–orbit coupling brings. The real moments on uranium, and their order, may be quite different, and in many such metals they vanish.", "In its magnetic order, a distortion shifts atoms by up to 0.01 Å, which is averaged out in the structure that is given."]}, "run_times": {"this_property": ["Our DFT code, r²SCAN single point with Bader charges (20 atoms, 200 k-points, spin-polarised): 3.9 min on 16 vCPUs (AMD EPYC)."]}}